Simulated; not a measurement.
{"formula": "C10H16ClCuN4S2", "space_group": "C2/c", "property": "refractive index and optical absorption", "method": {"name": "r²SCAN+rVV10 by independent particles, moved to HSE06's gap, without excitons, local fields, phonons or spin–orbit coupling", "program": "dft", "known_error": "In our tests on three crystals of molecules or rare-gas atoms the refractive index was 6 to 9% too high, partly because their relaxed cells are denser than the measured ones."}, "notes": ["Local fields, which are strong in a molecule or a molecular ion, would lower the index most along its bonds, and can halve the birefringence.", "The onsets rest on HSE06's gap, which is too narrow in such crystals, and leave out excitons, which lower a real edge and so take back much of that error, or reverse it. In our two tests, that gap lay 0.3 and 0.4 eV above the measured edge of absorption.", "Coordinates of k are in the reciprocal axes of the conventional cell.", "The remaining notes are on the crystal's structure and ground state.", "r²SCAN binds monovalent Cu in halides too weakly against divalent Cu and the metal, by 0.3 to 0.5 eV for each Cu atom in our tests against measurement. So it makes the real CuCl, CuBr and CuI unstable, and halides with less Cu too stable.", "r²SCAN+rVV10 puts Cu's and Ag's filled d levels too high, so such a compound's gap is typically 0.6 to 1.1 eV too narrow, and can close."], "values": {"refractive_index_at_long_wavelengths": 1.76, "electronic_permittivity": 3.1, "refractive_index_at_589_nm": 1.8, "refractive_index_at_589_nm_by_polarisation": {"nearly perpendicular to the bc plane": 1.73, "along b": 1.76, "at 9° from c": 1.91}, "birefringence_at_long_wavelengths": 0.142, "birefringence_at_589_nm": 0.171, "abbe_number": 24, "onset_of_direct_absorption_at_1_per_μm_eV": 4.34, "onset_above_band_gap_eV": 0.07, "onset_of_direct_absorption_at_10_per_μm_eV": 4.35, "direct_absorption_at_589_nm_per_μm": 0, "efficiency_of_an_ideal_solar_cell_0.5_μm_thick_by_direct_absorption_percent": 0.0}, "structure": {"cell": {"a": 10.024, "b": 9.302, "c": 15.852, "beta": 104.31}, "sites": [["N", "8f", 0.0582, 0.1854, 0.4944], ["N", "8f", 0.2187, 0.1279, 0.6083], ["H", "8f", 0.0374, 0.3689, 0.0709], ["H", "8f", 0.0824, 0.2004, 0.1248], ["H", "8f", 0.1175, 0.0462, 0.4018], ["H", "8f", 0.1107, 0.4493, 0.3025], ["H", "8f", 0.1479, 0.248, 0.0339], ["H", "8f", 0.1506, 0.2647, 0.2876], ["H", "8f", 0.1759, 0.4723, 0.9511], ["H", "8f", 0.2484, 0.0941, 0.7421], ["Cu", "4e", 0, 0.7768, 0.25], ["C", "8f", 0.0595, 0.2556, 0.0622], ["C", "8f", 0.1072, 0.2134, 0.5805], ["C", "8f", 0.1396, 0.0834, 0.4684], ["C", "8f", 0.1929, 0.3722, 0.3041], ["C", "8f", 0.2398, 0.0475, 0.5397], ["S", "8f", 0.0459, 0.3384, 0.6401], ["Cl", "4e", 0, 0.0183, 0.25]], "relaxed_in": "r²SCAN+rVV10", "starting_structure": "a measured one from the Crystallography Open Database"}, "ground_state": {"method": "r²SCAN+rVV10", "program": "dft", "energy_above_hull_meV_per_atom": 186, "magnetic_order": "none"}, "notes_on_the_results": {"notes": ["Every transition is moved up by 1.14 eV, which makes the least direct gap 4.34 eV, as in HSE06. The band gap in HSE06 is 4.27 eV, and without phonons nothing is absorbed between the two.", "The transition across r²SCAN+rVV10's least direct gap, at a point near k = (0.31, 0, 0.28), is weak: its Kane energy 2|p|²/m is 0.87 eV, as a mean over polarisations. The first transition at that point whose mean Kane energy is 1 eV or more lies 1.70 eV higher. But absorption is strong just above that gap, so the transition across the least direct gap doesn't describe the edge.", "Some polarisation reaches 1 per μm at 4.34 eV, and at 4.81 eV all of them do, a spread of 0.47 eV. The first polarisation lies at 23° from c and the last at 37° from a, 90° apart.", "Up to 11 eV, the mean ε₂, smoothed by 0.1 eV, has 5 peaks, of which the lowest in energy and the most prominent are 2.4 at 4.5 eV, 3.0 at 6.1 eV, 2.9 at 7.6 eV and 2.8 at 8.3 eV."]}, "run_times": {"this_property": ["HSE06 single point with band energies (68 atoms, 9 k-points, bands at 7 k-points): 33 s on 16 vCPUs (AMD EPYC).", "r²SCAN+rVV10 single point with independent-particle optics (68 atoms, 24 k-points, 12-point k-mesh for the optics, 284 bands, k·p interpolation between the k-points): 65 s on 16 vCPUs (Intel Xeon).", "r²SCAN+rVV10 single point with independent-particle optics (68 atoms, 24 k-points, 1 k-point for the optics, 97 empty bands): 36 s on 16 vCPUs (AMD EPYC).", "Together these used 36 vCPU-minutes."]}}